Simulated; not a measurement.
{"formula": "HgBe2In2I6", "space_group": "P-1", "property": "electric field gradients and quadrupole couplings", "method": {"name": "r²SCAN+rVV10", "program": "dft", "known_error": "These runs use's own PAW data, which differ from the ground state's."}, "notes": ["The gradients are for atoms at rest. Vzz is the tensor's principal value of largest size. A coupling is the size of eQVzz/h, for the isotope's tabulated quadrupole moment Q (Stone, IAEA, INDC(NDS)-0833, 2021). A site's number counts its element's sites in the structure's order.", "Spin–orbit coupling is left out, which can move the gradients at and beside Hg, In and I. In our tests it moved some heavy elements' by next to nothing, and Bi's in Bi₂Se₃ by over half.", "We haven't compared a gradient at Hg with measurement, so the known error doesn't cover it.", "The remaining notes are on the crystal's structure and ground state.", "The gap of a halide in r²SCAN+rVV10 is typically 25 to 35% too narrow, by our tests."], "caution": "Some of these results are doubtful; see the notes after them.", "structure": {"cell": {"a": 6.938, "b": 8.787, "c": 7.63, "alpha": 58.39, "beta": 79.61, "gamma": 77.63}, "sites": [["Hg", "1a", 0, 0, 0], ["Be", "2i", 0.4341, 0.796, 0.6168], ["In", "2i", 0.1976, 0.3461, -0.2006], ["I", "2i", 0.0983, 0.7509, 0.701], ["I", "2i", 0.3496, 0.4834, 0.2919], ["I", "2i", 0.5198, -0.0295, 0.7544]], "relaxed_in": "r²SCAN+rVV10", "starting_structure": "a calculated one from the Alexandria database"}, "values": {"sites": {"Hg": {"Vzz_1e21_V_per_m2": -13.4, "asymmetry": 0.63, "Vzz_axis": "towards a neighbouring In", "isotope": "201Hg", "quadrupole_coupling_size_MHz": 125, "highest_NQR_line_MHz": 66.5}, "Be": {"Vzz_1e21_V_per_m2": 0.21, "asymmetry": 0.92, "isotope": "9Be", "quadrupole_coupling_size_MHz": 0.273, "highest_NQR_line_MHz": 0.154}, "In": {"Vzz_1e21_V_per_m2": -9.64, "asymmetry": 0.41, "isotope": "115In", "quadrupole_coupling_size_MHz": 180, "highest_NQR_line_MHz": 29.6}, "I1": {"Vzz_1e21_V_per_m2": 25.5, "asymmetry": 0.72, "isotope": "127I", "quadrupole_coupling_size_MHz": 425, "highest_NQR_line_MHz": 118}, "I2": {"Vzz_1e21_V_per_m2": 27.5, "asymmetry": 0.34, "isotope": "127I", "quadrupole_coupling_size_MHz": 458, "highest_NQR_line_MHz": 134}, "I3": {"Vzz_1e21_V_per_m2": -29.8, "asymmetry": 0.21, "isotope": "127I", "quadrupole_coupling_size_MHz": 496, "highest_NQR_line_MHz": 148}}}, "ground_state": {"method": "r²SCAN+rVV10", "program": "dft", "energy_above_hull_meV_per_atom": 52, "magnetic_order": "none"}, "notes_on_the_results": {"notes": ["Where the asymmetry is near 1, Vzz's sign and axis say little.", "The remaining notes are on the crystal's structure and ground state.", "The crystal's relaxation moved far from the starting structure."]}, "run_times": {"this_property": ["r²SCAN+rVV10 single point with electric field gradients (11 atoms, 120 k-points): 53 s on 4 vCPUs (Intel Xeon)."]}}